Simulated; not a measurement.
{"formula": "MgFe4(PO4)4", "space_group": "P1", "property": "Bader charges", "method": {"name": "r²SCAN+U (U = 2.5 eV on Fe), with Bader's analysis of the density", "program": "our DFT code", "known_error": "In our tests on over 100 crystals, our DFT code's and VASP's mean charges of an element differed by 0.01 e in the median, and by about 0.3 e at most, in perchlorates, where our DFT code's match a calculation with all the electrons."}, "notes": ["Sites are numbered by element in the order of the structure's list, and are given only where an element's atoms differ by 0.05 e or more.", "A Bader charge is not an oxidation state: in a salt it's usually smaller, and in an alloy it also counts how the atoms share the space.", "Our own script averages the atoms' charges, and gives any maximum of the density on a bond between two like atoms of a non-metal or metalloid to those atoms.", "The remaining notes are on the crystal's structure and ground state.", "In our tests on oxides, the gap in r²SCAN with a U missed measured ones by 0.5 eV on average, and was about as often too wide as too narrow.", "r²SCAN+U can choose the wrong magnetic order, or give one to a crystal that really has none."], "caution": "The crystal's structure or ground state is in some doubt; see the notes after the results.", "values": {"mean_charges_e": {"Mg": 1.77, "Fe": 1.74, "P": 3.88, "O": -1.52}, "charges_of_unlike_sites_e": {"Fe1": 1.96, "Fe2": 1.5, "Fe3": 1.95, "Fe4": 1.53, "O1": -1.47, "O2": -1.59, "O3": -1.47, "O4": -1.52, "O5": -1.58, "O6": -1.6, "O7": -1.47, "O8": -1.47, "O9": -1.46, "O10": -1.48, "O11": -1.52, "O12": -1.52, "O13": -1.6, "O14": -1.55, "O15": -1.47, "O16": -1.49}, "mean_basin_volumes_Å3": {"Mg": 5.3, "Fe": 10.9, "P": 2.8, "O": 17.2}}, "structure": {"cell": {"a": 5.056, "b": 6.955, "c": 9.693, "alpha": 87.66, "beta": 84.06, "gamma": 87.51}, "sites": [["Mg", "1a", -0.0198, 0.0016, 0.0116], ["Fe", "1a", 0.1325, 0.5196, 0.5055], ["Fe", "1a", 0.4842, 0.0347, 0.2197], ["Fe", "1a", 0.6108, 0.0107, 0.6626], ["Fe", "1a", 0.905, 0.4915, 0.0433], ["P", "1a", 0.111, 0.7652, 0.7596], ["P", "1a", 0.4665, 0.2574, 0.9267], ["P", "1a", 0.6702, 0.2876, 0.412], ["P", "1a", 0.9911, 0.7523, 0.2567], ["O", "1a", 0.0446, 0.5797, 0.6931], ["O", "1a", 0.0391, 0.7508, 0.9173], ["O", "1a", 0.0211, 0.7486, 0.414], ["O", "1a", 0.102, 0.5628, 0.1973], ["O", "1a", 0.142, 0.929, 0.1876], ["O", "1a", 0.1646, 0.2498, 0.9761], ["O", "1a", 0.4092, 0.7999, 0.7229], ["O", "1a", 0.4951, 0.4618, 0.4624], ["O", "1a", 0.5022, 0.2222, 0.7692], ["O", "1a", 0.557, 0.0971, 0.4791], ["O", "1a", 0.6768, 0.2659, 0.2554], ["O", "1a", 0.5812, 0.446, 0.9574], ["O", "1a", 0.6062, 0.0854, 0.0024], ["O", "1a", 0.7065, 0.7883, 0.2196], ["O", "1a", 0.9481, 0.3076, 0.4595], ["O", "1a", 0.9581, 0.9444, 0.7037]], "relaxed_in": "r²SCAN+U (U = 2.5 eV on Fe)", "starting_structure": "a calculated one from the Materials Project"}, "ground_state": {"method": "r²SCAN+U", "program": "our DFT code", "energy_above_hull_meV_per_atom": 75, "magnetic_order": "antiferromagnetic"}, "notes_on_the_results": {"notes": ["The remaining notes are on the crystal's structure and ground state.", "The crystal's relaxation moved far from the starting structure."]}, "run_times": {"this_property": ["Our DFT code, r²SCAN+U single point with Bader charges (50 atoms, 60 k-points, spin-polarised): 5.1 min on 16 vCPUs (AMD EPYC)."]}}